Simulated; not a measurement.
{"formula": "Au14SnGe", "space_group": "Amm2", "property": "Bader charges", "method": {"name": "r²SCAN, with Bader's analysis of the density", "program": "our DFT code", "known_error": "In our tests on over 100 crystals, our DFT code's and VASP's mean charges of an element differed by 0.01 e in the median, and by about 0.3 e at most, in perchlorates, where our DFT code's match a calculation with all the electrons."}, "notes": ["Sites are numbered by element in the order of the structure's list, and are given only where an element's atoms differ by 0.05 e or more.", "A Bader charge is not an oxidation state: in a salt it's usually smaller, and in an alloy it also counts how the atoms share the space.", "Our own script averages the atoms' charges, and gives any maximum of the density on a bond between two like atoms of a non-metal or metalloid to those atoms.", "Electrons between the atoms, as in an electride, count as an atom's unless the density has a maximum there.", "The values leave out spin–orbit coupling."], "structure": {"cell": {"a": 9.589, "b": 5.923, "c": 10.103}, "sites": [["Au", "2a", 0, 0, 0], ["Au", "2a", 0, 0, 0.5003], ["Au", "4c", 0.2479, 0, 0.1676], ["Au", "4c", 0.251, 0, 0.6668], ["Au", "4d", 0, 0.2488, 0.7487], ["Au", "4e", 0.5, 0.2477, 0.2513], ["Au", "8f", 0.2474, 0.2481, 0.4171], ["Sn", "2b", 0.5, 0, 0.9985], ["Ge", "2b", 0.5, 0, 0.5041]], "relaxed_in": "r²SCAN", "starting_structure": "a calculated one from the Alexandria database"}, "values": {"mean_charges_e": {"Au": -0.08, "Sn": 0.8, "Ge": 0.34}, "charges_of_unlike_sites_e": {"Au1": 0.0, "Au2": -0.01, "Au3": -0.07, "Au4": -0.04, "Au5": -0.01, "Au6": -0.23, "Au7": -0.11}, "mean_basin_volumes_Å3": {"Au": 18.2, "Sn": 16.9, "Ge": 15.8}}, "ground_state": {"method": "r²SCAN", "program": "our DFT code", "energy_above_hull_meV_per_atom": 65, "magnetic_order": "none"}, "run_times": {"this_property": ["Our DFT code, r²SCAN single point with Bader charges (16 atoms, 864 k-points): 72 s on 16 vCPUs (Intel Xeon)."]}}